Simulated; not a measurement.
{"formula": "Na2Tb2ZrSe6", "space_group": "C2/m", "property": "refractive index and optical absorption", "method": {"name": "r²SCAN+rVV10 by independent particles, moved to HSE06's gap, without excitons, local fields, phonons or spin–orbit coupling", "program": "our DFT code", "known_error": "We have no test with 4f electrons held in the core, and in our tests on 54 other crystals with direct gaps over 1.2 eV, it missed the refractive index measured below the gap by 3% on average."}, "notes": ["The 4f electrons of Tb are held in the core, so every transition from or to them is missing, and the real crystal can absorb light below these onsets.", "The onsets share the error of HSE06's gap. In our tests on six semiconductors with 4f electrons in the core, HSE06's gap was narrower than the measured one, mostly an edge of absorption, by 0.35 eV on average and by up to 0.6.", "Coordinates of k are in the reciprocal axes of the conventional cell.", "The remaining notes are on the crystal's structure and ground state.", "Tb is calculated as trivalent, with its 4f electrons held in the core, so their moment and levels are left out. Its PAW file is pslibrary's, regenerated with an added f projector that was set by agreement with VASP.", "The gap in r²SCAN+rVV10 is typically 20 to 30% too narrow, by our tests."], "structure": {"cell": {"a": 7.007, "b": 12.033, "c": 7.264, "beta": 108.96}, "sites": [["Na", "4g", 0, 0.1706, 0], ["Tb", "4h", 0, 0.3336, 0.5], ["Zr", "2c", 0, 0, 0.5], ["Se", "4i", 0.2393, 0, 0.2722], ["Se", "8j", 0.2371, 0.1588, 0.7294]], "relaxed_in": "r²SCAN+rVV10", "starting_structure": "a calculated one from the Alexandria database"}, "values": {"refractive_index_at_long_wavelengths": 2.53, "electronic_permittivity": 6.42, "refractive_index_at_589_nm": 2.83, "refractive_index_at_589_nm_by_polarisation": {"perpendicular to the ab plane": 2.57, "along a": 2.93, "along b": 2.96}, "birefringence_at_long_wavelengths": 0.244, "birefringence_at_589_nm": 0.388, "abbe_number": null, "onset_of_direct_absorption_at_1_per_μm_eV": 2.77, "onset_above_band_gap_eV": 0.72, "onset_of_direct_absorption_at_10_per_μm_eV": 2.86, "direct_absorption_at_589_nm_per_μm": 0, "efficiency_of_an_ideal_solar_cell_0.5_μm_thick_by_direct_absorption_percent": 5.8}, "ground_state": {"method": "r²SCAN+rVV10", "program": "our DFT code", "energy_above_hull_meV_per_atom": 25, "magnetic_order_without_4f_moments": "none"}, "notes_on_the_results": {"notes": ["Every transition is moved up by 0.50 eV, which makes the least direct gap 2.55 eV, as in HSE06. The band gap in HSE06 is 2.05 eV, and without phonons nothing is absorbed between the two.", "The transition across r²SCAN+rVV10's least direct gap, at the zone-boundary point k = (0.5, 0.5, −0.5), is forbidden or nearly so: its Kane energy 2|p|²/m is under 0.01 eV. The first transition at that point whose mean Kane energy is 1 eV or more lies 0.49 eV higher.", "The polarisations' onsets lie close together: their spread, from where one reaches 1 per μm to where all do, is 0.01 eV.", "Up to 10 eV, the mean ε₂, smoothed by 0.1 eV, has peaks of 11 at 3.3 eV, 5.8 at 4.4 eV and 8.1 at 6.4 eV.", "The mean index rises by 0.3751 from 656 to 486 nm, for an Abbe number of 4.9, which doesn't count, since the crystal absorbs at or near those wavelengths.", "Sunlight (AM1.5G) offers 13.5 mA/cm² above the band gap of 2.05 eV, of which a film 500 nm thick on a mirror, with no reflection at its front, absorbs 3.7 by direct transitions. With only the radiative loss of a perfect absorber with that gap, a film's efficiency would be 5.8%. With so indirect a gap a real film also absorbs with a phonon's help, as silicon does, and could be far more efficient."]}, "run_times": {"this_property": ["Our DFT code, HSE06 single point with band energies (11 atoms, 36 k-points, bands at 5 k-points): 93 s on 16 vCPUs (AMD EPYC).", "Our DFT code, r²SCAN+rVV10 single point with independent-particle optics (11 atoms, 63 k-points, 142 bands, k·p interpolation between the k-points): 99 s on 4 vCPUs (AMD EPYC).", "Our DFT code, r²SCAN+rVV10 single point with independent-particle optics (11 atoms, 63 k-points, 1 k-point for the optics, 35 empty bands): 23 s on 4 vCPUs (AMD EPYC).", "Together these used 33 vCPU-minutes."]}}